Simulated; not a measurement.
{"material": "amorphous SiO₂/largely crystalline HfO₂ with an oxide layer of 75% Mo and 25% In", "family": "dipole layers between amorphous silica and largely crystalline hafnia", "design": {"dopant": "Mo", "codopant": "In", "share": 25}, "added_cations_1e14_per_cm2": {"In": 1.81, "Mo": 5.44}, "method": "Learned potentials made this structure. NEP89 quenched the two films, and PET-MAD relaxed them, and then, with every mass set to 25 u, melted the middle of the stack at 5000 K, held it at 3200 K for 4.5 ps, cooled it to 1400 K in 9 ps and then to 100 K, and relaxed it. r²SCAN at 500 eV (PAW, Γ point, dipole correction) then relaxed it for up to 12 steps, towards 0.12 eV/Å. Atoms tagged 0 stayed where the potentials put them, and those tagged 2 moved as one body. The undoped stacks' and crystalline oxides' values were calculated beforehand in the DFT code, with the same PAW files. A threshold shift is the vacuum step of a blank, which is the same stack with a layer of HfO₂, less this stack's.", "check_against_measurements": "This method missed its check: for six elements, differences between mean shifts were 0.32 V off, where 0.25 was allowed and predicting no change gives 0.44. That supports a large change's direction, and not its size. The other quantities are unchecked. No measured shift was compared for In. No measured shift was compared for Mo.", "limits": "There is no silicon channel, gate metal or fixed charge, and the layer was put at the interface by hand. The potentials have no explicit long-range electrostatics. PET-MAD's energies favour large dipoles more than r²SCAN's do, so it probably exaggerates differences between layers. The slab's free faces can set its gap. The melt's height is fixed by an assumed volume for each oxide, which the added thickness mostly repeats.", "note": "This is one small glass. Its step scatters from glass to glass by 0.6 to 1.2 V, depending on the layer, so only the mean of many is a prediction. A state's shares are as the DFT code divides it among the atoms, and another division would give other shares.", "zero_of_the_shifts": "The blank only adds HfO₂ to HfO₂, which should shift nothing, yet its vacuum step lies 0.26 ± 0.05 V from that of the stack with no layer, for an unknown cause. So the zero of these shifts is unsure by about that much, and those from the blank were mostly more negative than the measured ones.", "threshold_shift_of_all_cells_V": {"mean": -0.289, "standard_error": 0.073, "cells": 125, "mean_from_the_stack_with_no_layer": -0.028}, "r2SCAN": {"vacuum_step_hafnia_less_silica_eV": -1.759, "slab_gap_eV": 2.304, "highest_filled_state_shares": {"O": 0.96, "Si": 0.0, "Hf": 0.04, "Mo": 0.0, "In": 0.0}, "lowest_empty_state_shares": {"O": 0.34, "Si": 0.0, "Hf": 0.02, "Mo": 0.63, "In": 0.0}, "threshold_shift_V": -0.244, "largest_force_left_eV_per_angstrom": 0.079, "dopants": {"In": {"effective_coordination_number": 4.47, "oxygen_bond_angstrom": 2.103, "share_of_its_oxygens_on_Si": 0.1, "share_of_its_oxygens_on_Hf": 0.5}, "Mo": {"effective_coordination_number": 4.19, "oxygen_bond_angstrom": 1.815, "share_of_its_oxygens_on_Si": 0.15, "share_of_its_oxygens_on_Hf": 0.48}}, "Si_O_Si_bridges": 45, "oxygens_on_one_Si": 6, "O_O_bonds": 0}, "structure_from_the_learned_potentials": {"cell_angstrom": [10.5, 10.5, 31.0], "elements": "O O Si O Si Si Si O O O O Si O O O O O O O Si O Si O Si O Si Si O O Si O Si O O O O O Si O O Si O Si Si O O Si O O O O Si Si O O O Si O Si O O O O O O O O Si O Si Si O Hf O O Hf O Hf O O Hf O Hf O O O O O Hf Hf O O Hf O O O O Hf O O Hf O O O O O O O Hf Hf O O O O Hf O Hf O Hf Hf O O Hf Hf Hf O O Hf O O Hf O Hf O O O O Hf O Hf O O O O O O O O O Mo O Mo In Mo O O Mo O In O O O O Mo O O O Mo O O O O O", "tags": "01110001101101101001010101101101101111000100010111111011000110001001110122111111122221211221121121211211112212212122222112221121222221112211212111111111111111111111111111111", "positions_angstrom": [[1.367, 3.552, 9.206], [1.274, 5.094, 11.416], [6.777, 4.96, 9.794], [5.945, 4.847, 13.209], [2.68, 0.043, 7.411], [1.785, 3.06, 7.71], [7.221, 2.867, 6.095], [4.723, 10.175, 12.841], [8.866, 9.421, 11.091], [1.906, 1.447, 7.643], [6.743, 0.34, 11.514], [4.136, 8.722, 12.458], [5.672, 4.278, 8.798], [0.333, 8.94, 14.339], [5.162, 7.49, 12.827], [3.459, 10.0, 8.757], [1.099, 2.566, 11.763], [0.466, 3.497, 6.785], [2.461, 7.602, 8.737], [0.072, 1.52, 12.465], [6.526, 1.433, 5.694], [1.233, 8.095, 13.286], [8.234, 2.994, 7.447], [7.866, 0.009, 10.438], [9.153, 5.465, 6.717], [5.129, 5.937, 12.292], [7.394, 10.184, 15.701], [6.089, 9.77, 6.928], [9.068, 2.147, 12.27], [6.116, 0.481, 12.983], [8.081, 5.749, 9.035], [10.468, 9.342, 11.005], [9.72, 3.796, 10.363], [5.876, 3.805, 6.308], [0.165, 1.098, 14.025], [0.504, 8.089, 11.842], [5.889, 5.891, 10.827], [0.793, 3.752, 10.686], [10.291, 7.312, 8.03], [7.688, 7.738, 7.505], [4.943, 3.433, 7.618], [9.011, 10.356, 15.705], [8.811, 6.591, 7.838], [9.366, 3.856, 6.565], [3.839, 0.305, 6.263], [3.812, 8.517, 10.882], [5.399, 0.698, 6.66], [6.813, 5.374, 17.259], [7.272, 3.699, 10.715], [3.544, 5.557, 12.388], [2.72, 8.691, 13.219], [1.994, 5.278, 12.866], [8.58, 2.769, 10.819], [5.242, 8.067, 8.718], [8.502, 1.412, 9.928], [1.562, 4.11, 13.923], [3.756, 8.474, 9.289], [8.5, 3.417, 5.175], [6.584, 8.789, 8.095], [6.09, 2.077, 13.274], [1.363, 6.546, 13.649], [1.533, 9.385, 7.114], [3.312, 3.668, 7.408], [7.314, 9.8, 9.144], [6.97, 10.264, 14.142], [0.505, 9.265, 9.507], [5.182, 1.82, 7.85], [10.483, 10.349, 15.053], [3.906, 3.33, 13.756], [5.483, 3.44, 13.878], [1.046, 8.33, 8.293], [0.497, 0.194, 11.665], [8.474, 9.613, 24.29], [4.976, 0.548, 25.818], [2.126, 8.336, 18.14], [1.633, 8.726, 20.26], [6.704, 7.728, 19.826], [5.073, 3.423, 20.607], [8.648, 7.105, 21.286], [0.992, 0.124, 19.017], [10.236, 0.508, 21.723], [10.221, 5.481, 24.009], [1.469, 4.362, 24.294], [3.224, 0.225, 24.006], [3.222, 5.472, 24.0], [0.898, 2.399, 16.2], [10.224, 0.23, 23.998], [6.905, 2.426, 20.782], [1.709, 3.506, 20.38], [6.724, 6.948, 25.391], [1.472, 0.547, 25.819], [5.082, 4.699, 22.222], [4.903, 8.726, 20.451], [1.469, 2.989, 25.769], [1.409, 1.92, 21.64], [4.798, 6.781, 16.66], [4.968, 2.99, 25.773], [8.491, 3.589, 20.351], [3.221, 2.946, 23.812], [0.185, 7.384, 19.236], [6.554, 0.751, 21.791], [8.471, 5.8, 25.825], [5.099, 7.178, 21.857], [1.55, 9.929, 22.129], [7.001, 8.724, 16.309], [10.327, 4.658, 20.292], [10.222, 8.204, 23.812], [6.722, 8.202, 23.808], [6.785, 6.11, 21.711], [10.223, 6.951, 25.397], [4.973, 5.799, 25.814], [3.403, 2.273, 20.118], [10.224, 2.954, 23.811], [1.531, 4.69, 22.194], [3.224, 6.945, 25.387], [3.223, 8.198, 23.804], [10.224, 1.697, 25.392], [6.724, 0.229, 24.001], [6.724, 1.695, 25.396], [3.169, 0.891, 21.705], [8.407, 3.493, 18.375], [8.474, 0.547, 25.818], [1.473, 9.612, 24.29], [3.223, 1.695, 25.397], [10.31, 5.934, 21.834], [4.996, 9.856, 22.199], [8.472, 8.242, 25.764], [3.267, 6.154, 21.792], [4.972, 8.24, 25.762], [8.475, 2.989, 25.766], [4.972, 4.357, 24.294], [6.724, 5.477, 24.002], [8.473, 4.364, 24.296], [3.302, 7.473, 20.23], [8.362, 10.37, 22.229], [8.466, 4.735, 22.193], [1.475, 8.241, 25.763], [4.974, 9.611, 24.29], [4.885, 1.924, 22.071], [6.493, 7.442, 17.658], [1.475, 5.8, 25.82], [6.666, 4.894, 20.19], [6.718, 2.95, 23.815], [8.231, 9.762, 19.056], [6.674, 0.838, 16.59], [1.373, 7.17, 21.688], [4.878, 8.786, 18.208], [2.883, 1.229, 14.949], [3.718, 9.228, 15.692], [1.061, 6.526, 17.761], [1.87, 5.262, 18.539], [1.56, 1.088, 17.676], [10.043, 3.593, 17.104], [2.572, 2.903, 15.049], [5.754, 2.858, 18.307], [2.161, 6.861, 16.278], [3.55, 8.06, 16.872], [9.493, 1.94, 20.659], [5.372, 0.713, 18.136], [3.386, 4.732, 20.402], [5.941, 0.03, 19.993], [3.266, 10.01, 20.242], [8.524, 7.296, 18.144], [8.745, 8.259, 19.632], [0.969, 10.403, 16.371], [10.122, 9.239, 20.65], [8.287, 3.291, 15.955], [6.858, 3.645, 16.979], [10.261, 5.684, 16.9], [5.806, 3.52, 15.49], [3.292, 0.89, 17.712], [3.302, 3.544, 16.448], [0.995, 2.673, 18.61]]}, "structure_after_r2SCAN": {"cell_angstrom": [10.5, 10.5, 31.0], "elements": "O O Si O Si Si Si O O O O Si O O O O O O O Si O Si O Si O Si Si O O Si O Si O O O O O Si O O Si O Si Si O O Si O O O O Si Si O O O Si O Si O O O O O O O O Si O Si Si O Hf O O Hf O Hf O O Hf O Hf O O O O O Hf Hf O O Hf O O O O Hf O O Hf O O O O O O O Hf Hf O O O O Hf O Hf O Hf Hf O O Hf Hf Hf O O Hf O O Hf O Hf O O O O Hf O Hf O O O O O O O O O Mo O Mo In Mo O O Mo O In O O O O Mo O O O Mo O O O O O", "tags": "01110001101101101001010101101101101111000100010111111011000110001001110122111111122221211221121121211211112212212122222112221121222221112211212111111111111111111111111111111", "positions_angstrom": [[1.367, 3.552, 9.206], [1.442, 5.154, 11.413], [6.825, 4.908, 9.777], [6.189, 4.93, 13.218], [2.68, 0.043, 7.411], [1.785, 3.06, 7.71], [7.221, 2.867, 6.095], [4.975, 10.194, 12.851], [8.938, 9.413, 11.083], [1.906, 1.447, 7.643], [6.924, 0.454, 11.51], [4.327, 8.772, 12.44], [5.672, 4.278, 8.798], [0.616, 9.033, 14.417], [5.354, 7.536, 12.778], [3.459, 10.0, 8.757], [1.249, 2.633, 11.75], [0.466, 3.497, 6.785], [2.461, 7.602, 8.737], [0.248, 1.576, 12.453], [6.526, 1.433, 5.694], [1.445, 8.17, 13.32], [8.234, 2.994, 7.447], [7.974, 0.019, 10.395], [9.153, 5.465, 6.717], [5.309, 5.97, 12.294], [7.794, 10.329, 15.678], [6.089, 9.77, 6.928], [9.219, 2.158, 12.294], [6.358, 0.528, 13.007], [8.081, 5.749, 9.035], [10.544, 9.377, 11.025], [9.798, 3.884, 10.48], [5.876, 3.805, 6.308], [0.565, 1.186, 13.988], [0.658, 8.192, 11.907], [5.99, 5.865, 10.815], [0.89, 3.822, 10.704], [10.291, 7.312, 8.03], [7.688, 7.738, 7.505], [4.943, 3.433, 7.618], [9.387, 10.614, 15.678], [8.811, 6.591, 7.838], [9.366, 3.856, 6.565], [3.839, 0.305, 6.263], [3.883, 8.561, 10.888], [5.399, 0.698, 6.66], [7.329, 5.478, 17.244], [7.345, 3.627, 10.665], [3.727, 5.597, 12.415], [2.944, 8.745, 13.265], [2.174, 5.343, 12.862], [8.701, 2.762, 10.833], [5.242, 8.067, 8.718], [8.692, 1.406, 9.918], [1.808, 4.159, 13.918], [3.756, 8.474, 9.289], [8.5, 3.417, 5.175], [6.584, 8.789, 8.095], [6.334, 2.121, 13.344], [1.549, 6.608, 13.656], [1.533, 9.385, 7.114], [3.312, 3.668, 7.408], [7.314, 9.8, 9.144], [7.277, 10.333, 14.139], [0.505, 9.265, 9.507], [5.182, 1.82, 7.85], [10.869, 10.494, 15.08], [4.206, 3.427, 13.774], [5.784, 3.519, 13.916], [1.046, 8.33, 8.293], [0.579, 0.255, 11.614], [9.123, 9.74, 24.285], [5.625, 0.675, 25.812], [2.799, 8.521, 18.106], [2.276, 8.876, 20.207], [7.32, 7.853, 19.839], [5.711, 3.555, 20.592], [9.291, 7.236, 21.269], [1.566, 0.316, 19.063], [10.869, 0.625, 21.681], [10.87, 5.608, 24.003], [2.118, 4.489, 24.289], [3.873, 0.352, 24.0], [3.871, 5.599, 23.994], [1.22, 2.48, 16.186], [10.873, 0.357, 23.992], [7.554, 2.587, 20.829], [2.337, 3.632, 20.364], [7.372, 7.075, 25.385], [2.12, 0.674, 25.813], [5.719, 4.833, 22.213], [5.556, 8.868, 20.459], [2.118, 3.116, 25.763], [2.041, 2.059, 21.618], [5.415, 6.958, 16.64], [5.617, 3.117, 25.767], [9.122, 3.722, 20.332], [3.87, 3.073, 23.807], [0.803, 7.626, 19.098], [7.197, 0.9, 21.801], [9.12, 5.928, 25.819], [5.726, 7.312, 21.868], [2.201, 10.067, 22.11], [7.58, 8.848, 16.324], [10.968, 4.802, 20.27], [10.871, 8.331, 23.806], [7.371, 8.329, 23.802], [7.411, 6.242, 21.706], [10.872, 7.078, 25.391], [5.622, 5.926, 25.808], [4.031, 2.411, 20.115], [10.873, 3.081, 23.805], [2.167, 4.822, 22.191], [3.873, 7.072, 25.382], [3.872, 8.325, 23.798], [10.873, 1.824, 25.387], [7.373, 0.356, 23.995], [7.373, 1.822, 25.39], [3.802, 1.027, 21.699], [8.933, 3.624, 18.368], [9.123, 0.674, 25.813], [2.122, 9.739, 24.284], [3.872, 1.822, 25.391], [10.95, 6.044, 21.841], [5.642, 9.994, 22.203], [9.121, 8.369, 25.758], [3.898, 6.291, 21.774], [5.621, 8.367, 25.756], [9.124, 3.116, 25.76], [5.621, 4.484, 24.288], [7.373, 5.604, 23.997], [9.122, 4.491, 24.29], [3.948, 7.633, 20.235], [9.011, 10.519, 22.223], [9.107, 4.87, 22.183], [2.124, 8.368, 25.757], [5.623, 9.738, 24.284], [5.518, 2.059, 22.057], [7.11, 7.568, 17.673], [2.124, 5.927, 25.814], [7.294, 5.044, 20.182], [7.367, 3.077, 23.81], [8.865, 9.814, 18.999], [7.056, 0.96, 16.576], [1.988, 7.288, 21.612], [5.501, 8.948, 18.209], [3.244, 1.344, 15.065], [4.435, 9.44, 15.662], [1.694, 6.746, 17.639], [2.512, 5.538, 18.475], [2.057, 1.233, 17.651], [10.534, 3.802, 17.101], [2.888, 3.015, 15.051], [6.307, 2.989, 18.354], [2.786, 7.113, 16.162], [4.198, 8.253, 16.815], [10.134, 2.075, 20.631], [5.843, 0.843, 18.195], [4.008, 4.877, 20.381], [6.6, 0.179, 20.004], [3.917, 10.166, 20.214], [9.104, 7.308, 18.154], [9.407, 8.337, 19.606], [1.371, 10.518, 16.394], [10.759, 9.342, 20.654], [8.752, 3.429, 15.937], [7.334, 3.758, 16.944], [10.896, 5.852, 16.824], [6.192, 3.637, 15.511], [3.786, 1.031, 17.692], [3.578, 3.739, 16.433], [1.62, 2.875, 18.555]]}, "run_times": ["melt and quench of 2 cells with the learned potential PET-MAD, 64 runs (173 atoms): 3,303 to 6,552 s each on 4 vCPUs (AMD EPYC).", "r²SCAN relaxation, 128 runs (173 atoms): 122 to 1,024 s each on 16 vCPUs (AMD EPYC, Intel Xeon).", "HSE06 single point, 3 runs (173 atoms): 577 to 1,211 s each on 16 vCPUs (AMD EPYC, Intel Xeon)."]}